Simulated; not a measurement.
{"series": "Reduction of Ge(IV) with 3 × L, at a net charge of −1, to Ge(II), with a proton for each electron", "what_changes": "the ligand L", "about": "These values are gathered from the members' own records, and the series may have further members that aren't given here. A pair of members is compared in the methods that have both. The methods disagree on it if two put it in opposite orders, each by more than any stated margin, and it's otherwise too close to tell if one is within that margin. Signs are counted likewise. A percentage is null where the mean size is within the margin. Agreement between methods doesn't show that they're right.", "quantities": [{"quantity": "standard potential against the hydrogen electrode, in V, with 12 outer waters", "methods_and_checks": ["Single points in def2-TZVPD and SMD water, with any CCSD(T) in a local approximation (DLPNO) and near its basis limit, on B3LYP-D4's structures and vibrations of the lowest forms that a learned potential proposed, at 25 °C. Any CCSD(T) has ωB97M-V's outer waters. All methods share their arrangements, which scatter by about 6 kJ/mol a solute, so small differences between members may be chance. Against 76 potentials that were measured, or follow from measured constants, ωB97M-V's values with 12 outer waters were 0.20 V off on average (34% of their mean size), with a mean error of +0.12. The other methods' average misses were: PBE0-D3(BJ) 0.19, r²SCAN-D4 0.31, CCSD(T) 0.08 (on 12). Between like-charged cases that differ only in the ion or the ligand, the 104 changes were off by 35% of their measured mean size, and 96% of the 83 of 0.2 V or more had the right sign. Within one oxidation state, the 46 changes were off by 14% of their measured mean size, and 100% of the 35 of 0.2 V or more had the right sign. The check of ωB97M-V, whose marks were 0.3 V, 50% and 85%, was passed."], "members": [{"member": "chloride", "note": "[GeCl₃(OH)₂]⁻ + 2 H⁺ + 2 e⁻ ⇌ [GeCl₃]⁻ + 2 H₂O.", "ωB97M-V": -0.01, "PBE0-D3(BJ)": 0.06, "r²SCAN-D4": -0.08, "CCSD(T)": 0.09}, {"member": "fluoride", "note": "[GeF₃(OH)₂]⁻ + 2 H⁺ + 2 e⁻ ⇌ [GeF₃]⁻ + 2 H₂O.", "ωB97M-V": -0.13, "PBE0-D3(BJ)": -0.09, "r²SCAN-D4": -0.25, "CCSD(T)": -0.09}], "agreement": {"margin": 0.05, "all methods": {"on_each_member's_sign": {"agree": 1, "disagree": 1}, "on_each_pair's_order": {"agree": 1, "disagree": 0}}, "PBE0-D3(BJ) against ωB97M-V": {"on_each_member's_sign": {"agree": 1, "disagree": 0, "too_close_to_tell": 1}, "on_each_pair's_order": {"agree": 1, "disagree": 0}, "mean_difference": 0.055, "mean_absolute_difference_as_percent_of_the_mean_size": 78.6, "mean_absolute_difference_in_changes_between_members_as_percent_of_their_mean_size": 25.0}, "r²SCAN-D4 against ωB97M-V": {"on_each_member's_sign": {"agree": 1, "disagree": 0, "too_close_to_tell": 1}, "on_each_pair's_order": {"agree": 1, "disagree": 0}, "mean_difference": -0.095, "mean_absolute_difference_as_percent_of_the_mean_size": 135.7, "mean_absolute_difference_in_changes_between_members_as_percent_of_their_mean_size": 41.7}, "CCSD(T) against ωB97M-V": {"on_each_member's_sign": {"agree": 1, "disagree": 0, "too_close_to_tell": 1}, "on_each_pair's_order": {"agree": 1, "disagree": 0}, "mean_difference": 0.07, "mean_absolute_difference_as_percent_of_the_mean_size": 100.0, "mean_absolute_difference_in_changes_between_members_as_percent_of_their_mean_size": 50.0}}}, {"quantity": "standard potential against the hydrogen electrode, in V, with no outer waters", "methods_and_checks": ["Single points in def2-TZVPD and SMD water, with any CCSD(T) in a local approximation (DLPNO) and near its basis limit, on B3LYP-D4's structures and vibrations of the lowest forms that a learned potential proposed, at 25 °C. Each species' form was chosen by ωB97M-V, allowing for outer waters, and so needn't be its lowest without them, or in another method. Against 76 potentials that were measured, or follow from measured constants, ωB97M-V's values with no outer waters were 0.47 V off on average (83% of their mean size), with a mean error of +0.43. The other methods' average misses were: PBE0-D3(BJ) 0.36, r²SCAN-D4 0.27, LC-ωPBE-D3(BJ) 0.44, CCSD(T) 0.29 (on 12). Between like-charged cases that differ only in the ion or the ligand, the 104 changes were off by 29% of their measured mean size, and 99% of the 83 of 0.2 V or more had the right sign. Within one oxidation state, the 46 changes were off by 18% of their measured mean size, and 100% of the 35 of 0.2 V or more had the right sign. The check of ωB97M-V, whose marks were 0.3 V, 50% and 85%, was missed."], "members": [{"member": "chloride", "note": "[GeCl₃(OH)₂]⁻ + 2 H⁺ + 2 e⁻ ⇌ [GeCl₃]⁻ + 2 H₂O.", "ωB97M-V": 0.13, "PBE0-D3(BJ)": 0.15, "r²SCAN-D4": 0.03, "LC-ωPBE-D3(BJ)": 0.01, "CCSD(T)": 0.23}, {"member": "fluoride", "note": "[GeF₃(OH)₂]⁻ + 2 H⁺ + 2 e⁻ ⇌ [GeF₃]⁻ + 2 H₂O.", "ωB97M-V": -0.05, "PBE0-D3(BJ)": -0.05, "r²SCAN-D4": -0.2, "LC-ωPBE-D3(BJ)": -0.14, "CCSD(T)": -0.01}], "agreement": {"margin": 0.05, "all methods": {"on_each_member's_sign": {"agree": 0, "disagree": 0, "too_close_to_tell": 2}, "on_each_pair's_order": {"agree": 1, "disagree": 0}}, "PBE0-D3(BJ) against ωB97M-V": {"on_each_member's_sign": {"agree": 1, "disagree": 0, "too_close_to_tell": 1}, "on_each_pair's_order": {"agree": 1, "disagree": 0}, "mean_difference": 0.01, "mean_absolute_difference_as_percent_of_the_mean_size": 11.1, "mean_absolute_difference_in_changes_between_members_as_percent_of_their_mean_size": 11.1}, "r²SCAN-D4 against ωB97M-V": {"on_each_member's_sign": {"agree": 0, "disagree": 0, "too_close_to_tell": 2}, "on_each_pair's_order": {"agree": 1, "disagree": 0}, "mean_difference": -0.125, "mean_absolute_difference_as_percent_of_the_mean_size": 138.9, "mean_absolute_difference_in_changes_between_members_as_percent_of_their_mean_size": 27.8}, "LC-ωPBE-D3(BJ) against ωB97M-V": {"on_each_member's_sign": {"agree": 0, "disagree": 0, "too_close_to_tell": 2}, "on_each_pair's_order": {"agree": 1, "disagree": 0}, "mean_difference": -0.105, "mean_absolute_difference_as_percent_of_the_mean_size": 116.7, "mean_absolute_difference_in_changes_between_members_as_percent_of_their_mean_size": 16.7}, "CCSD(T) against ωB97M-V": {"on_each_member's_sign": {"agree": 1, "disagree": 0, "too_close_to_tell": 1}, "on_each_pair's_order": {"agree": 1, "disagree": 0}, "mean_difference": 0.07, "mean_absolute_difference_as_percent_of_the_mean_size": 77.8, "mean_absolute_difference_in_changes_between_members_as_percent_of_their_mean_size": 33.3}}}]}